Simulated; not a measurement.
{"formula": "CrNi7", "space_group": "P4/mmm", "property": "magnetic ground state among collinear orders", "method": {"name": "r²SCAN", "program": "dft", "known_error": "On metals of V to Ni other than oxides and halides in our tests, it told rightly whether a magnet has a net moment or is an antiferromagnet in 82 of 96, made strong magnets' net moments 14% too large on average, and gave moments to 13 of 22 that have no magnetic order. Its competing phases and elements may have used one too. Put on one zero, their energies agreed within 0.13 meV per atom in nine of ten, but about one magnetic run in fifty ended in another state."}, "notes": ["The moments are spins alone, and a site's is that within a sphere whose radius is about 0.4 of its atom's shortest bond.", "A label such as Ni1 counts that element's sites, in the structure's order.", "Moments that are too large can reverse the polarisation's sign, as they do in iron.", "r²SCAN puts the magnetic metals Cr, Fe and Co too low in energy beside many of their compounds, so one that has been made can seem unstable, most of all where that element is among its competing phases.", "In our tests r²SCAN made most magnetic metals' net moments too large, a few by over half. A weak moment can be several times too large, and even a large one may not be real."], "caution": "Some of these results are doubtful; see the notes after them.", "values": {"magnetic_order": "ferrimagnetic", "kind_of_order_is_decided_in_this_method": true, "net_moment_μB_per_formula_unit": 0.88, "magnetisation_T": 0.12, "site_moments_μB": {"Cr": -2.56, "Ni1": 0.86, "Ni2": 0.52, "Ni3": 0.51}, "spin_polarisation_at_fermi_level_percent": -76, "list_of_orders": [{"order": "parallel spins on Cr with Ni1, Ni2 and Ni3 opposed", "energy_meV_per_magnetic_atom": -7.7}, {"order": "parallel spins", "energy_meV_per_magnetic_atom": 0}, {"order": "spins opposed in half of the Cr–Cr pairs at 3.49 Å and none at 4.97 Å", "energy_meV_per_magnetic_atom": 0.1}, {"order": "spins opposed in all of the Cr–Cr pairs at 3.49 Å and all at 4.97 Å", "energy_meV_per_magnetic_atom": 5.0}]}, "structure": {"cell": {"a": 4.968, "c": 3.489}, "sites": [["Cr", "1a", 0, 0, 0], ["Ni", "1c", 0.5, 0.5, 0], ["Ni", "2f", 0, 0.5, 0], ["Ni", "4k", 0.252, 0.252, 0.5]], "relaxed_in": "r²SCAN", "starting_structure": "a calculated one, made by putting other elements into a structure from the Materials Project or the Crystallography Open Database and relaxing it with the learned potential PET-OMat"}, "ground_state": {"method": "r²SCAN", "program": "dft", "energy_above_hull_meV_per_atom": 38}, "notes_on_the_results": {"notes": ["By their coarse meshes of k-points, the list's energies can be several meV off.", "The polarisation is averaged over about 0.1 eV, and is negative since it favours the minority spin.", "Spins are parallel out to 2.47 Å, and opposed in all of the Cr–Ni2 pairs at 2.48 Å and in none of the Ni1–Ni2 pairs at 2.48 Å.", "This is the lowest state found from ten collinear starts. The list's distances and energies, per Cr or Ni atom, are from rougher runs with fewer k-points, on the structure relaxed from parallel spins. With the two compared states relaxed and with the full k-points, the best other state of short period whose large spins aren't parallel lies 11.5 meV per Cr or Ni atom higher. An order that turns over less often, as with two layers up and two down, lies closer to parallel spins, at +5.1 meV per Cr or Ni atom with the full k-points, but isn't counted as the best other state. The list leaves out further states, from +13.9 up."]}}